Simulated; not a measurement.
{"formula": "B", "space_group": "R-3m", "property": "phonon-limited carrier mobility", "of": {"carriers": "holes"}, "method": {"name": "Iterated Boltzmann equation with all phonons and electron–phonon matrix elements in PBEsol at the structure given, dipoles and quadrupoles included, on bands that our own script fitted to HSE06's, without spin–orbit coupling", "program": "ABINIT 10.8.3, and our DFT code for HSE06's bands", "known_error": "It leaves out defects, dopants and two-phonon scattering, and in our tests on ten mobilities it gave 0.7 to 3.2 times the measured value, and typically 1.7 times."}, "notes": ["The conductivity mass is the harmonic mean over three axes.", "Values without an axis are means over directions.", "The remaining notes are on the crystal's structure and ground state.", "The gap in r²SCAN is typically 20 to 30% too narrow, by our tests."], "caution": "Some of these results are doubtful; see the notes after them.", "structure": {"cell": {"a": 4.899, "c": 12.514}, "sites": [["B", "18h", 0.1185, 0.8815, 0.3914], ["B", "18h", 0.1371, 0.8629, 0.1424]], "relaxed_in": "r²SCAN", "starting_structure": "a measured one from the Crystallography Open Database"}, "values": {"drift_mobility_300K_cm2_per_V_s": 7000, "drift_mobility_by_axis_300K_cm2_per_V_s": {"a": 9900, "c": 1100}, "weighted_mobility_300K_cm2_per_V_s": 1900, "diffusion_coefficient_300K_cm2_per_s": 180, "momentum_relaxation_time_300K_fs": 1100, "acoustic_branches_share_of_resistance_to_nearest_5_percent": null, "conductivity_mass_300K_in_electron_masses": 0.28, "conductivity_mass_by_axis_300K_in_electron_masses": {"a": 0.2, "c": 2.2}, "density_of_states_mass_of_all_valleys_300K_in_electron_masses": 0.43, "effective_density_of_states_300K_1e19_per_cm3": 0.7, "modelled_seebeck_coefficient_at_1e18_per_cm3_300K_microvolt_per_K": 330, "modelled_highest_power_factor_300K_microwatt_per_cm_K2": 200, "electronic_permittivity": 8.5, "static_permittivity": 8.7}, "ground_state": {"method": "r²SCAN", "program": "our DFT code", "energy_above_hull_meV_per_atom": 0, "magnetic_order": "none"}, "notes_on_the_results": {"notes": ["Along at least one direction, the mobility isn't converged.", "The power factor isn't converged with the carriers' mesh of wavevectors.", "The holes lie in one valley at the zone-boundary point k = (0, 0, 1.5) in the cell's reciprocal vectors.", "The acoustic phonons (the three lowest branches) cause about 20% of the resistance, as found by a run with them alone.", "The permittivities are PBEsol's, with its gap widened by 0.66 eV, as much as HSE06 widens it between PBEsol's edges. The atoms' motion adds next to nothing to the permittivity, so the optical phonons set up almost no electric field.", "The Seebeck coefficient and the power factor are from a model with these carriers alone, in which the conductivity is a power of the energy, fitted to the Boltzmann equation's solution. The power factor is the highest within the doping that the model covers, at about 7 × 10¹⁸ per cm³. The model leaves out scattering by dopants, screening by their carriers, and phonon drag. In our tests on 19 samples of seven crystals, within the doping that it covers, it gave 0.3 to 1.4 times the measured Seebeck coefficients, and typically 0.8 times. It gave 1.2 to 6 times four measured power factors. With a third as many wavevectors the power factor is 66% higher, so it isn't converged and is probably too high.", "With PBEsol's own bands (conductivity mass 0.3 mₑ) and electronic permittivity (9.4), the mobility would be about 0.85 times as high. With a third as many wavevectors for the carriers, the mobility changes by under 2%. That is for the mean. The coarser mesh gives 9,800 in the basal plane and 1,500 along c, so the mobility isn't converged along c. That coarser mesh, or one like it, gave the acoustic phonons' share and the values on PBEsol's own bands, which may be far off, so the share isn't among the values.", "The remaining notes are on the crystal's structure and ground state.", "Learned potentials relaxed some other structures of this formula and put them higher, and DFT didn't calculate them, so one may still be lower."]}, "run_times": {"this_property": ["ABINIT, PBEsol search for band valleys with its ground state (12 atoms): 72 s on 32 vCPUs (Intel Xeon).", "ABINIT, PBEsol DFPT electron–phonon coupling with its ground state and iterative Boltzmann mobilities (12 atoms, 4×4×4 q-mesh, k-meshes up to 44×44×44 near the band edge): 39 min on 60 vCPUs (AMD EPYC)."]}}